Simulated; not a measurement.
{"formula": "HfS2", "space_group": "P-3m1", "property": "core-level shift in X-ray photoemission", "of": {"line": "S 2p", "reference": "2H-TaS₂, in space group 194"}, "method": {"name": "r²SCAN without spin–orbit coupling, with a core electron taken out of one atom in a supercell of 54 atoms, and the valence electrons relaxed (ΔSCF). Our own script subtracts the reference crystal's result", "program": "VASP 6.6.1, with our DFT code and pydefect 0.10.1 for a charged supercell's images", "known_error": "In our tests on 31 lines of mostly covalent crystals with a gap and no oxygen or halogen, it missed the measured shifts by 0.3 eV on average, usually too high, and by about 0.9 in diamond, AlN and ZnS, while in ionic oxides most shifts were about 1 eV too high."}, "notes": ["The hole leaves the supercell charged. The screening part includes a correction of +0.25 eV for its periodic images, with the electrons' permittivity of 4.8 to 8.8 that our DFT code gives in r²SCAN.", "Counted from the valence band's top, as the known error's measurements of such crystals are too, a shift tells as much of that top as of the atom's charge. Counted from the Fermi level, as most spectra are, the line would lie higher by up to that top's real distance from the conduction band. The top is r²SCAN's, whose error differs between kinds of state, so a small shift between two crystals with unlike tops may be the functional's.", "A positive shift is a higher binding energy than the reference's. The initial-state part is from the level's depth in the ground state, and the screening part is positive where the hole is screened less well than in the reference. Satellites, vibrations and surfaces are left out.", "The level's depth is from the crystal's own cell, and the screening part from two runs of the supercell with the same settings, with the hole and without. There the hole's atom is a species of its own, and the others may have softer PAW files.", "The reference was calculated at its measured structure.", "The remaining notes are on the crystal's structure and ground state.", "A crystal with this formula and space group has been made, but this one began from another, predicted structure, and needn't have the same arrangement of atoms.", "The gap in r²SCAN+rVV10 is typically 20 to 30% too narrow, by our tests."], "caution": "The crystal's structure or ground state is in some doubt; see the notes after the results.", "values": {"binding_energy_from_the_valence_band_top_eV": 160.61, "binding_energy_shift_eV": -0.2, "initial_state_part_eV": -0.82, "screening_part_eV": 0.62, "counted_from": "the valence band's top", "reference_counted_from": "the Fermi level"}, "structure": {"cell": {"a": 3.63, "c": 5.88}, "sites": [["Hf", "1a", 0, 0, 0], ["S", "2d", "1/3", "2/3", 0.2446]], "relaxed_in": "r²SCAN+rVV10", "starting_structure": "a guess, made by putting other elements into another crystal's structure, and relaxing or resizing it with learned potentials"}, "ground_state": {"method": "r²SCAN+rVV10", "program": "our DFT code", "energy_above_hull_meV_per_atom": 0, "magnetic_order": "none"}, "notes_on_the_results": {"notes": ["The remaining notes are on the crystal's structure and ground state.", "The crystal's relaxation began in space group P-3m1 with 9 atoms in the primitive cell, and ended within 0.03 Å of a smaller cell in that group.", "Only estimates put some other structures of this formula higher, so one may still be lower. They rest on stored DFT results in our DFT code's r²SCAN, shifted by a fit to the scale of our DFT code's r²SCAN+rVV10. Only the shift depends on structures that a learned potential relaxed."]}, "run_times": {"this_property": ["Our DFT code, r²SCAN DFPT permittivity and Born charges with their ground state (3 atoms, 320 k-points, 1,152-point k-mesh for the density and further k-points of its own for the field's response): 34 s on 4 vCPUs (AMD EPYC).", "pydefect, image-charge correction: 2 s on 4 vCPUs (AMD EPYC).", "Its runs, timed or not, include those on its reference."]}}